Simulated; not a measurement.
{"material": "amorphous Y₀.₉Al₀.₁O₁.₅ on Ge", "family": "amorphous insulators on silicon, germanium and other cubic channels", "design": {"channel": "Ge", "host": "Y", "guest": "Al", "share": 0.1, "nitrogen": 0}, "what": "one periodic stack of amorphous Y₀.₉Al₀.₁O₁.₅ and Ge(001), with two interfaces", "formula": "Al5Y45Ge88O91", "method": "A stack is periodic, with two abrupt interfaces on Ge(001), and has no native oxide, interlayer, hydrogen or fixed charge. The insulator has just enough extra anions to take the electrons of the faces' cut bonds. The insulator was melted and quenched between the faces by the learned potential PET-MAD, with every mass set to 25 u, under restraints that keep the channel whole, its back bonds free of anions, the anions apart and the film unpolarised. Then r²SCAN relaxed it for up to about eight steps at one k-point, with the channel's inner planes held, and lined up the two sides by the potentials at their atoms. The insulator's edges are medians over 6 cells of the glass alone, which PET-MAD quenched and r²SCAN relaxed. They are from PBE0 with 1/ε∞ of exact exchange, in one snapshot of PET-MAD's zero-point and 300 K vibrations. The channel's edges are HSE06's at r²SCAN's lattice, with the valence edge raised as spin–orbit coupling raises r²SCAN's. The code is our DFT code, but for the channel's lattice and spin–orbit shift and the glass's ε∞, which are VASP's.", "check_against_measurements": {"summary": "This method failed its check, against internal photoemission from one group on 12 channels and photoemission from seven groups on silicon. Between channels, a change in the insulator's conduction edge over the channel's valence edge was 0.68 eV off (root mean square), where 0.5 was allowed and predicting no change gives 0.70. A change of insulator was 0.69 eV off for electrons, against 0.64, and 0.87 for holes, against 0.92. Without silica, both were about twice as far off as predicting no change. Against internal photoemission, the conduction edges of insulators other than silica lay 0.5 eV too low on silicon, on average, and 0.5 eV too high on germanium. Barriers for holes were 0.7 eV too high on average, and Al₂O₃'s and HfO₂'s on silicon 0.9 to 2.3 eV too high. Nine of the alloy channels weren't compared, SiGe among them. The channel's gap, which the barrier for electrons subtracts, is unchecked, as are the density, the permittivity and the bonds.", "properties": {}}, "caveats": ["The potential feels no long-range field, and it sets where the ions near the interface end up, and so the interface's dipole. Melting eight pairs again in r²SCAN moved their mean barriers by up to 0.7 eV, and the standard errors leave that out.", "A stack has a gap if r²SCAN gives it over 0.3 eV at its one k-point. The others are averaged in, and the mean is unsound if they are the majority.", "By our own rule, a cell is partly crystallised if its cations' strongest Bragg peak is over half a perfect crystal's. Glassy ones have 0.15 to 0.4 of it, and some lie between.", "The hybrid's gaps of these glasses can miss those of real films by about 2 eV either way. Silica's is 9.9 eV against a measured 8.9 (Afanas'ev and Stesmans, 2000)."], "this_stack": {"electron_barrier_ev": 2.73, "hole_barrier_ev": 2.496, "r2scan_gap_at_one_k_point_ev": 0.903}, "mean_of_all_stacks": {"electron_barrier_ev": 2.796, "hole_barrier_ev": 2.43, "percent_with_a_gap": 90.0}, "partly_crystallised": false, "strongest_bragg_peak_of_the_cations": 0.229, "mean_atom_of_the_channel_faces": {"bonds_to_insulator_anions": 2.0, "bonds_to_insulator_cations": 0.0, "bonds_along_the_face": 0.0, "share_with_under_four_bonds": 0.0}, "largest_force_left_ev_angstrom": 0.228, "quench_ps": 13.8, "structure_from_learned_potential": {"lattice_angstrom": [[11.361, 0.0, 0.0], [0.0, 11.361, 0.0], [0.0, 0.0, 33.219]], "sites_fractional": [["Ge", 0.9925, 0.9751, 0.4265], ["Ge", 0.2451, 0.2764, 0.4286], ["Ge", 0.0025, 0.5167, 0.4198], ["Ge", 0.2231, 0.7064, 0.4373], ["Ge", 0.4941, 0.0289, 0.43], ["Ge", 0.7309, 0.225, 0.424], ["Ge", 0.4838, 0.4717, 0.4283], ["Ge", 0.7786, 0.7662, 0.4328], ["Ge", 0.1205, 0.3811, 0.3812], ["Ge", 0.3643, 0.136, 0.3849], ["Ge", 0.1349, 0.8603, 0.3884], ["Ge", 0.3724, 0.6222, 0.3899], ["Ge", 0.6224, 0.37, 0.383], ["Ge", 0.8771, 0.1151, 0.3845], ["Ge", 0.6195, 0.8754, 0.3932], ["Ge", 0.8713, 0.6394, 0.3814], ["Ge", 0.998, 0.2471, 0.3424], ["Ge", 0.2485, 0.9977, 0.3443], ["Ge", 0.0052, 0.7536, 0.3411], ["Ge", 0.2534, 0.5027, 0.3421], ["Ge", 0.496, 0.2488, 0.3409], ["Ge", 0.7436, 0.9935, 0.344], ["Ge", 0.5001, 0.7498, 0.3466], ["Ge", 0.7494, 0.5015, 0.3425], ["Ge", 0.125, 0.125, 0.2992], ["Ge", 0.375, 0.375, 0.2992], ["Ge", 0.125, 0.625, 0.2992], ["Ge", 0.375, 0.875, 0.2992], ["Ge", 0.625, 0.125, 0.2992], ["Ge", 0.875, 0.375, 0.2992], ["Ge", 0.625, 0.625, 0.2992], ["Ge", 0.875, 0.875, 0.2992], ["Ge", 0.0, 0.0, 0.2565], ["Ge", 0.25, 0.25, 0.2565], ["Ge", 0.0, 0.5, 0.2565], ["Ge", 0.25, 0.75, 0.2565], ["Ge", 0.5, 0.0, 0.2565], ["Ge", 0.75, 0.25, 0.2565], ["Ge", 0.5, 0.5, 0.2565], ["Ge", 0.75, 0.75, 0.2565], ["Ge", 0.125, 0.375, 0.2137], ["Ge", 0.375, 0.125, 0.2137], ["Ge", 0.125, 0.875, 0.2137], ["Ge", 0.375, 0.625, 0.2137], ["Ge", 0.625, 0.375, 0.2137], ["Ge", 0.875, 0.125, 0.2137], ["Ge", 0.625, 0.875, 0.2137], ["Ge", 0.875, 0.625, 0.2137], ["Ge", 0.0, 0.25, 0.171], ["Ge", 0.25, 0.0, 0.171], ["Ge", 0.0, 0.75, 0.171], ["Ge", 0.25, 0.5, 0.171], ["Ge", 0.5, 0.25, 0.171], ["Ge", 0.75, 0.0, 0.171], ["Ge", 0.5, 0.75, 0.171], ["Ge", 0.75, 0.5, 0.171], ["Ge", 0.125, 0.125, 0.1282], ["Ge", 0.375, 0.375, 0.1282], ["Ge", 0.125, 0.625, 0.1282], ["Ge", 0.375, 0.875, 0.1282], ["Ge", 0.625, 0.125, 0.1282], ["Ge", 0.875, 0.375, 0.1282], ["Ge", 0.625, 0.625, 0.1282], ["Ge", 0.875, 0.875, 0.1282], ["Ge", 0.005, 0.9994, 0.0861], ["Ge", 0.2538, 0.2466, 0.082], ["Ge", 0.0067, 0.5009, 0.084], ["Ge", 0.25, 0.7489, 0.084], ["Ge", 0.5019, 0.0016, 0.0814], ["Ge", 0.7448, 0.255, 0.0863], ["Ge", 0.4953, 0.5072, 0.0852], ["Ge", 0.7427, 0.7574, 0.0845], ["Ge", 0.1372, 0.3794, 0.0384], ["Ge", 0.3808, 0.1249, 0.0349], ["Ge", 0.1374, 0.885, 0.0418], ["Ge", 0.3727, 0.6261, 0.0392], ["Ge", 0.6251, 0.3889, 0.044], ["Ge", 0.8751, 0.1274, 0.0483], ["Ge", 0.6279, 0.8812, 0.0352], ["Ge", 0.8837, 0.6435, 0.0463], ["Ge", 0.9808, 0.2659, 0.0059], ["Ge", 0.2653, 0.9837, 0.99], ["Ge", 0.9872, 0.7865, 0.003], ["Ge", 0.2821, 0.4797, 0.9918], ["Ge", 0.5064, 0.2721, 0.997], ["Ge", 0.779, 0.0051, 0.9974], ["Ge", 0.4788, 0.7662, 0.9947], ["Ge", 0.7746, 0.5051, 0.006], ["Y", 0.1731, 0.807, 0.8391], ["O", 0.7372, 0.7828, 0.6245], ["O", 0.6481, 0.4149, 0.8923], ["O", 0.7527, 0.4769, 0.7756], ["O", 0.7576, 0.9508, 0.5328], ["Y", 0.4298, 0.8305, 0.9014], ["O", 0.2383, 0.7144, 0.5837], ["O", 0.4075, 0.0311, 0.4728], ["O", 0.1629, 0.9492, 0.7319], ["O", 0.5558, 0.0414, 0.5653], ["O", 0.9791, 0.2158, 0.9562], ["Y", 0.0524, 0.3283, 0.8599], ["Y", 0.6827, 0.1192, 0.5131], ["O", 0.5165, 0.5737, 0.7579], ["O", 0.0706, 0.9572, 0.8096], ["O", 0.0562, 0.0322, 0.4706], ["O", 0.2032, 0.4188, 0.6504], ["O", 0.8071, 0.2213, 0.8759], ["Y", 0.9136, 0.352, 0.7662], ["O", 0.3999, 0.2193, 0.6439], ["Y", 0.4514, 0.6682, 0.8125], ["O", 0.7758, 0.0846, 0.9521], ["O", 0.5026, 0.7126, 0.6119], ["O", 0.1717, 0.456, 0.8226], ["O", 0.3977, 0.3749, 0.9744], ["O", 0.5468, 0.4817, 0.4769], ["O", 0.2699, 0.7193, 0.4869], ["Y", 0.4541, 0.3471, 0.9048], ["O", 0.8844, 0.8773, 0.4517], ["O", 0.0412, 0.4445, 0.7296], ["Al", 0.214, 0.7681, 0.5332], ["Y", 0.6013, 0.394, 0.7427], ["O", 0.2956, 0.9334, 0.8696], ["O", 0.063, 0.3306, 0.5672], ["Y", 0.2437, 0.0741, 0.5099], ["O", 0.4009, 0.4155, 0.5783], ["O", 0.3141, 0.1546, 0.8094], ["O", 0.7999, 0.6658, 0.875], ["O", 0.6832, 0.2821, 0.6933], ["O", 0.9061, 0.4293, 0.829], ["O", 0.4222, 0.4863, 0.856], ["Y", 0.7199, 0.3509, 0.8333], ["O", 0.8743, 0.9546, 0.8795], ["O", 0.8923, 0.3226, 0.6339], ["O", 0.4814, 0.4852, 0.6818], ["Y", 0.961, 0.1557, 0.5955], ["Al", 0.5969, 0.7838, 0.6468], ["O", 0.7526, 0.6637, 0.4702], ["Y", 0.2303, 0.0483, 0.6777], ["O", 0.7087, 0.1535, 0.6211], ["O", 0.19, 0.0337, 0.9474], ["O", 0.8731, 0.0138, 0.7664], ["Y", 0.6404, 0.1008, 0.8999], ["O", 0.106, 0.6056, 0.4463], ["Y", 0.7219, 0.9655, 0.5974], ["O", 0.665, 0.0413, 0.8333], ["O", 0.9117, 0.2094, 0.7168], ["Y", 0.4297, 0.8972, 0.588], ["O", 0.626, 0.116, 0.4454], ["O", 0.9047, 0.912, 0.9823], ["Y", 0.0484, 0.3066, 0.6829], ["O", 0.0802, 0.6603, 0.869], ["Y", 0.5395, 0.124, 0.7907], ["O", 0.8535, 0.8197, 0.708], ["Y", 0.9036, 0.0783, 0.8296], ["Y", 0.1567, 0.109, 0.7748], ["O", 0.8733, 0.1587, 0.5344], ["Y", 0.9523, 0.6161, 0.9133], ["O", 0.0656, 0.813, 0.5382], ["O", 0.8613, 0.3722, 0.9977], ["O", 0.565, 0.9362, 0.6415], ["O", 0.3355, 0.2064, 0.5477], ["O", 0.6478, 0.3862, 0.6147], ["Al", 0.7389, 0.2933, 0.6446], ["O", 0.5851, 0.2498, 0.9519], ["Y", 0.5399, 0.1102, 0.6852], ["Y", 0.9809, 0.0411, 0.9267], ["O", 0.2692, 0.7235, 0.7866], ["O", 0.2972, 0.9731, 0.6221], ["O", 0.1939, 0.2095, 0.7154], ["Y", 0.239, 0.5425, 0.8805], ["Y", 0.3388, 0.8425, 0.7378], ["O", 0.3254, 0.7034, 0.8663], ["Y", 0.3461, 0.3526, 0.8123], ["O", 0.0323, 0.7192, 0.9597], ["O", 0.5757, 0.729, 0.6956], ["Y", 0.7163, 0.8558, 0.8561], ["O", 0.2608, 0.3207, 0.8815], ["Y", 0.5289, 0.22, 0.5906], ["O", 0.3948, 0.0063, 0.7083], ["Y", 0.1894, 0.6483, 0.6428], ["Y", 0.1342, 0.913, 0.5943], ["Y", 0.9756, 0.2986, 0.5059], ["O", 0.5798, 0.276, 0.5304], ["O", 0.565, 0.7256, 0.8618], ["O", 0.3732, 0.8723, 0.9712], ["O", 0.312, 0.4363, 0.7545], ["Y", 0.7489, 0.4785, 0.4867], ["O", 0.3254, 0.6789, 0.6991], ["Y", 0.1628, 0.5561, 0.7666], ["Y", 0.6787, 0.8449, 0.7435], ["O", 0.9999, 0.6121, 0.6294], ["Al", 0.7968, 0.1275, 0.7412], ["O", 0.4639, 0.172, 0.8828], ["O", 0.1794, 0.2518, 0.4761], ["O", 0.1156, 0.1678, 0.6358], ["O", 0.7729, 0.2755, 0.4721], ["Al", 0.4683, 0.6181, 0.7101], ["O", 0.4993, 0.8355, 0.7746], ["O", 0.0911, 0.067, 0.5534], ["O", 0.9275, 0.4369, 0.4567], ["O", 0.0659, 0.1341, 0.8768], ["O", 0.7714, 0.7841, 0.7959], ["Y", 0.9449, 0.9525, 0.5212], ["O", 0.1083, 0.8222, 0.6533], ["O", 0.0172, 0.6885, 0.7802], ["Y", 0.2679, 0.1167, 0.8789], ["O", 0.0222, 0.2245, 0.8014], ["O", 0.8605, 0.4419, 0.5359], ["O", 0.9682, 0.4275, 0.9103], ["Y", 0.9156, 0.7838, 0.6488], ["Y", 0.8167, 0.3324, 0.9308], ["O", 0.2428, 0.5336, 0.9457], ["O", 0.4769, 0.2369, 0.7325], ["O", 0.5961, 0.9238, 0.9059], ["Y", 0.2409, 0.2885, 0.6005], ["Y", 0.42, 0.3564, 0.5154], ["O", 0.9253, 0.9591, 0.6052], ["O", 0.3688, 0.3683, 0.4461], ["Y", 0.9888, 0.8651, 0.7542], ["O", 0.7564, 0.2269, 0.7805], ["O", 0.5182, 0.6944, 0.9496], ["Y", 0.8623, 0.6183, 0.8098], ["Y", 0.5121, 0.5164, 0.6176], ["O", 0.5448, 0.3131, 0.8055], ["O", 0.2864, 0.9064, 0.5416], ["Y", 0.6389, 0.6025, 0.9058], ["Y", 0.9441, 0.4648, 0.5926], ["O", 0.7694, 0.5421, 0.954], ["Y", 0.3391, 0.3402, 0.6993], ["O", 0.6591, 0.046, 0.7336]]}, "structure_after_r2scan": {"lattice_angstrom": [[11.361, 0.0, 0.0], [0.0, 11.361, 0.0], [0.0, 0.0, 33.219]], "sites_fractional": [["Ge", 0.9896, 0.9742, 0.4265], ["Ge", 0.2432, 0.2762, 0.429], ["Ge", 0.002, 0.516, 0.4187], ["Ge", 0.221, 0.7055, 0.4355], ["Ge", 0.4921, 0.0309, 0.4298], ["Ge", 0.7286, 0.2241, 0.4243], ["Ge", 0.4803, 0.4675, 0.4293], ["Ge", 0.775, 0.7691, 0.4305], ["Ge", 0.1199, 0.3797, 0.381], ["Ge", 0.3624, 0.1363, 0.385], ["Ge", 0.1314, 0.8608, 0.3882], ["Ge", 0.3726, 0.6197, 0.3901], ["Ge", 0.6208, 0.3698, 0.3837], ["Ge", 0.876, 0.1161, 0.3851], ["Ge", 0.6154, 0.877, 0.3929], ["Ge", 0.871, 0.6399, 0.3809], ["Ge", 0.9972, 0.2461, 0.3418], ["Ge", 0.2479, 0.9971, 0.3436], ["Ge", 0.0049, 0.7531, 0.3403], ["Ge", 0.2532, 0.5015, 0.3418], ["Ge", 0.495, 0.2485, 0.3407], ["Ge", 0.7429, 0.9939, 0.3439], ["Ge", 0.4993, 0.7489, 0.3458], ["Ge", 0.7486, 0.5011, 0.3422], ["Ge", 0.125, 0.125, 0.2992], ["Ge", 0.375, 0.375, 0.2992], ["Ge", 0.125, 0.625, 0.2992], ["Ge", 0.375, 0.875, 0.2992], ["Ge", 0.625, 0.125, 0.2992], ["Ge", 0.875, 0.375, 0.2992], ["Ge", 0.625, 0.625, 0.2992], ["Ge", 0.875, 0.875, 0.2992], ["Ge", 0.0, 0.0, 0.2565], ["Ge", 0.25, 0.25, 0.2565], ["Ge", 0.0, 0.5, 0.2565], ["Ge", 0.25, 0.75, 0.2565], ["Ge", 0.5, 0.0, 0.2565], ["Ge", 0.75, 0.25, 0.2565], ["Ge", 0.5, 0.5, 0.2565], ["Ge", 0.75, 0.75, 0.2565], ["Ge", 0.125, 0.375, 0.2137], ["Ge", 0.375, 0.125, 0.2137], ["Ge", 0.125, 0.875, 0.2137], ["Ge", 0.375, 0.625, 0.2137], ["Ge", 0.625, 0.375, 0.2137], ["Ge", 0.875, 0.125, 0.2137], ["Ge", 0.625, 0.875, 0.2137], ["Ge", 0.875, 0.625, 0.2137], ["Ge", 0.0, 0.25, 0.171], ["Ge", 0.25, 0.0, 0.171], ["Ge", 0.0, 0.75, 0.171], ["Ge", 0.25, 0.5, 0.171], ["Ge", 0.5, 0.25, 0.171], ["Ge", 0.75, 0.0, 0.171], ["Ge", 0.5, 0.75, 0.171], ["Ge", 0.75, 0.5, 0.171], ["Ge", 0.125, 0.125, 0.1282], ["Ge", 0.375, 0.375, 0.1282], ["Ge", 0.125, 0.625, 0.1282], ["Ge", 0.375, 0.875, 0.1282], ["Ge", 0.625, 0.125, 0.1282], ["Ge", 0.875, 0.375, 0.1282], ["Ge", 0.625, 0.625, 0.1282], ["Ge", 0.875, 0.875, 0.1282], ["Ge", 0.0049, 0.9983, 0.0863], ["Ge", 0.2534, 0.2456, 0.0823], ["Ge", 0.0061, 0.4996, 0.0842], ["Ge", 0.25, 0.7483, 0.0847], ["Ge", 0.5019, 0.9988, 0.0822], ["Ge", 0.7469, 0.2533, 0.0871], ["Ge", 0.4963, 0.5057, 0.0862], ["Ge", 0.7434, 0.7547, 0.085], ["Ge", 0.1333, 0.3753, 0.0383], ["Ge", 0.3807, 0.1212, 0.036], ["Ge", 0.1344, 0.8803, 0.0418], ["Ge", 0.3725, 0.6232, 0.0405], ["Ge", 0.6271, 0.3874, 0.0457], ["Ge", 0.8731, 0.1237, 0.0482], ["Ge", 0.6246, 0.8744, 0.0356], ["Ge", 0.8808, 0.6385, 0.0462], ["Ge", 0.9756, 0.2624, 0.0055], ["Ge", 0.2645, 0.9798, 0.9912], ["Ge", 0.9859, 0.7781, 0.0032], ["Ge", 0.2829, 0.4755, 0.9942], ["Ge", 0.5095, 0.2686, 0.0007], ["Ge", 0.7769, 0.9958, 0.9989], ["Ge", 0.4756, 0.7591, 0.9944], ["Ge", 0.7713, 0.5008, 0.0056], ["Y", 0.1666, 0.7997, 0.8378], ["O", 0.7308, 0.7813, 0.623], ["O", 0.6443, 0.3973, 0.8925], ["O", 0.7457, 0.4533, 0.7769], ["O", 0.7545, 0.9516, 0.5337], ["Y", 0.4228, 0.8227, 0.9012], ["O", 0.2391, 0.7109, 0.582], ["O", 0.4044, 0.0342, 0.4723], ["O", 0.1668, 0.95, 0.7268], ["O", 0.542, 0.0167, 0.5639], ["O", 0.971, 0.2078, 0.9568], ["Y", 0.0518, 0.3223, 0.8615], ["Y", 0.6832, 0.1197, 0.5135], ["O", 0.5092, 0.5758, 0.7565], ["O", 0.0752, 0.9537, 0.8058], ["O", 0.055, 0.0246, 0.4711], ["O", 0.1979, 0.4205, 0.6518], ["O", 0.8017, 0.2033, 0.8791], ["Y", 0.9148, 0.3379, 0.7686], ["O", 0.3832, 0.2083, 0.6456], ["Y", 0.448, 0.6815, 0.8083], ["O", 0.7672, 0.0689, 0.9529], ["O", 0.5016, 0.6978, 0.6135], ["O", 0.172, 0.4547, 0.8249], ["O", 0.3972, 0.3682, 0.9792], ["O", 0.5458, 0.4766, 0.4778], ["O", 0.2665, 0.7213, 0.4852], ["Y", 0.4449, 0.3371, 0.9099], ["O", 0.8787, 0.879, 0.4508], ["O", 0.0381, 0.4357, 0.7313], ["Al", 0.209, 0.7659, 0.5318], ["Y", 0.5893, 0.3938, 0.7428], ["O", 0.2845, 0.9242, 0.8706], ["O", 0.0468, 0.3296, 0.5689], ["Y", 0.2379, 0.0702, 0.5098], ["O", 0.4021, 0.4124, 0.5804], ["O", 0.3208, 0.1464, 0.8096], ["O", 0.7878, 0.651, 0.8737], ["O", 0.6757, 0.2899, 0.6934], ["O", 0.9043, 0.4184, 0.8297], ["O", 0.424, 0.4745, 0.8621], ["Y", 0.7151, 0.3274, 0.8336], ["O", 0.8667, 0.9446, 0.8772], ["O", 0.8879, 0.2943, 0.6365], ["O", 0.4821, 0.4801, 0.6811], ["Y", 0.9654, 0.1504, 0.595], ["Al", 0.5929, 0.779, 0.6468], ["O", 0.746, 0.6665, 0.4675], ["Y", 0.2497, 0.0634, 0.675], ["O", 0.669, 0.1599, 0.6235], ["O", 0.1896, 0.0298, 0.9489], ["O", 0.8605, 0.9789, 0.7689], ["Y", 0.6287, 0.0892, 0.9004], ["O", 0.1062, 0.6033, 0.4451], ["Y", 0.7136, 0.9624, 0.5979], ["O", 0.6302, 0.0292, 0.8344], ["O", 0.912, 0.1899, 0.7201], ["Y", 0.4191, 0.8703, 0.5877], ["O", 0.6254, 0.1147, 0.4457], ["O", 0.902, 0.9037, 0.9836], ["Y", 0.0406, 0.2968, 0.684], ["O", 0.0775, 0.6568, 0.8718], ["Y", 0.5121, 0.1002, 0.7871], ["O", 0.8531, 0.8047, 0.7081], ["Y", 0.9143, 0.069, 0.8289], ["Y", 0.1661, 0.1043, 0.7728], ["O", 0.8701, 0.1581, 0.5352], ["Y", 0.9411, 0.6079, 0.9123], ["O", 0.061, 0.8089, 0.5381], ["O", 0.8572, 0.3683, 0.9977], ["O", 0.5563, 0.929, 0.6409], ["O", 0.3245, 0.2066, 0.5485], ["O", 0.6982, 0.4227, 0.6165], ["Al", 0.7319, 0.292, 0.645], ["O", 0.5892, 0.2493, 0.9559], ["Y", 0.5473, 0.1186, 0.6855], ["Y", 0.9628, 0.0345, 0.9262], ["O", 0.262, 0.7255, 0.7826], ["O", 0.2928, 0.9556, 0.6232], ["O", 0.1916, 0.2116, 0.7157], ["Y", 0.238, 0.5399, 0.8817], ["Y", 0.3349, 0.8407, 0.7324], ["O", 0.3207, 0.6974, 0.8624], ["Y", 0.3477, 0.3472, 0.8153], ["O", 0.0237, 0.7071, 0.9599], ["O", 0.5738, 0.7272, 0.6957], ["Y", 0.7033, 0.8498, 0.8547], ["O", 0.2545, 0.3108, 0.8821], ["Y", 0.4917, 0.1809, 0.5884], ["O", 0.4024, 0.0131, 0.7124], ["Y", 0.1806, 0.6312, 0.6401], ["Y", 0.1279, 0.9025, 0.5955], ["Y", 0.969, 0.3031, 0.5071], ["O", 0.5703, 0.262, 0.535], ["O", 0.5538, 0.7213, 0.8617], ["O", 0.37, 0.8668, 0.9727], ["O", 0.3108, 0.4322, 0.7573], ["Y", 0.7489, 0.4822, 0.4834], ["O", 0.3234, 0.6734, 0.6951], ["Y", 0.1577, 0.5493, 0.7683], ["Y", 0.6821, 0.8423, 0.7433], ["O", 0.984, 0.5925, 0.6281], ["Al", 0.8022, 0.1067, 0.7462], ["O", 0.4472, 0.1569, 0.8943], ["O", 0.1734, 0.2478, 0.4754], ["O", 0.1188, 0.1706, 0.6353], ["O", 0.7689, 0.2754, 0.4725], ["Al", 0.4654, 0.6157, 0.7077], ["O", 0.4905, 0.8455, 0.7735], ["O", 0.0896, 0.0589, 0.5539], ["O", 0.927, 0.4365, 0.4558], ["O", 0.0578, 0.1243, 0.8784], ["O", 0.739, 0.7572, 0.7963], ["Y", 0.9413, 0.9495, 0.5219], ["O", 0.0958, 0.7985, 0.6513], ["O", 0.0094, 0.6844, 0.782], ["Y", 0.259, 0.1061, 0.8829], ["O", 0.0366, 0.2172, 0.8026], ["O", 0.8503, 0.4419, 0.5338], ["O", 0.9601, 0.4205, 0.911], ["Y", 0.907, 0.7666, 0.648], ["Y", 0.805, 0.3244, 0.9309], ["O", 0.2524, 0.5245, 0.9468], ["O", 0.4695, 0.2385, 0.7305], ["O", 0.5913, 0.911, 0.9081], ["Y", 0.2258, 0.3016, 0.6], ["Y", 0.4217, 0.3558, 0.5176], ["O", 0.9192, 0.9565, 0.6053], ["O", 0.3655, 0.3669, 0.448], ["Y", 0.9986, 0.8559, 0.7504], ["O", 0.7865, 0.1972, 0.7894], ["O", 0.5088, 0.6859, 0.9492], ["Y", 0.8494, 0.6053, 0.8089], ["Y", 0.5257, 0.5078, 0.6179], ["O", 0.5429, 0.2937, 0.8043], ["O", 0.2819, 0.9029, 0.5409], ["Y", 0.6237, 0.5877, 0.9026], ["Y", 0.8955, 0.4537, 0.5961], ["O", 0.7556, 0.5349, 0.9539], ["Y", 0.3314, 0.3443, 0.7002], ["O", 0.6603, 0.0464, 0.7339]]}, "definitions": "The barrier for holes is the channel's valence edge less the insulator's, and that for electrons is the insulator's conduction edge less the channel's. By our own rule, the glass's valence edge passes over one filled level for every 20 anions, which in oxides usually puts it 0.2 to 0.7 eV under the highest, and with nitrogen can put it further. Its conduction edge passes over up to as many empty levels that are spread over fewer than ten atoms.", "run_times": ["r²SCAN and HSE06 on the channel's crystal in our DFT code (8 atoms): 44 s on 16 vCPUs (Intel Xeon).", "melt, quench and vibrations of the glass with PET-MAD, 6 runs (100 atoms): 1,407 to 1,757 s each on 4 vCPUs (AMD EPYC).", "r²SCAN relaxation of the glass in our DFT code, 6 runs (100 atoms): 154 to 314 s each on 16 vCPUs (AMD EPYC).", "levels of the glass in our DFT code, once with HSE06 and twice with dielectric-dependent PBE0, 6 runs (100 atoms): 286 to 358 s each on 16 vCPUs (AMD EPYC, Intel Xeon).", "melt and quench of the insulator on the channel with PET-MAD, 10 runs (229 atoms): 893 to 1,689 s each on 16 vCPUs (AMD EPYC).", "r²SCAN relaxation of the stack in our DFT code, 10 runs (229 atoms): 256 to 777 s each on 16 vCPUs (AMD EPYC, Intel Xeon)."]}